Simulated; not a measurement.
{"formula": "Ti3GeC2", "space_group": "P6_3/mmc", "property": "magnetic order and moments", "units": {"net spin moment": "μB per formula unit"}, "notes": ["A ground state's magnetic order is among collinear orders.", "A ground state's net spin moment is of the spins alone.", "A hybrid's magnetic order is among a few collinear orders from r²SCAN's search.", "The starting structure is a calculated one from the Materials Project, with 12 atoms in the primitive cell.", "Each ground state has the lowest of a few collinear magnetic orders, which needn't be the real crystal's.", "A method without structure_from relaxed the crystal itself. Its time sums all of its runs on this crystal, with any search of magnetic orders. A method with structure_from starts from that ground state, whose runs its time leaves out, and so does one with relaxed_again_from, which then relaxes the crystal by its own method. Runs on elements and free atoms, which many crystals share, are mostly left out too. Machines differ, so like runs' times can differ severalfold. K-points are counted before symmetry."], "calculated": {"the local density approximation": [{"method": "LDA", "program": "our DFT code", "values": {"magnetic order": "none", "net spin moment": 0.0}, "vCPU_hours": 0.061, "longest_run": "Our DFT code, LDA single point with band energies (12 atoms, 507 k-points, bands at 162 k-points): 12 s on 4 vCPUs (Intel Xeon)"}], "GGAs": [{"method": "AM05", "program": "VASP 6.6.1", "values": {"magnetic order": "none", "net spin moment": 0.0}}, {"method": "BLYP", "program": "our DFT code", "values": {"magnetic order": "none", "net spin moment": 0.0}, "vCPU_hours": 0.072, "longest_run": "Our DFT code, BLYP single point with band energies (12 atoms, 441 k-points, bands at 153 k-points): 13 s on 4 vCPUs (Intel Xeon)"}, {"method": "PBE", "program": "our DFT code", "values": {"magnetic order": "none", "net spin moment": 0.0}, "vCPU_hours": 0.064, "longest_run": "Our DFT code, PBE single point with band energies (12 atoms, 507 k-points, bands at 153 k-points): 12 s on 4 vCPUs (Intel Xeon)"}, {"method": "PBEsol", "program": "our DFT code", "values": {"magnetic order": "none", "net spin moment": 0.0}, "vCPU_hours": 0.069, "longest_run": "Our DFT code, PBEsol single point with band energies (12 atoms, 507 k-points, bands at 153 k-points): 13 s on 4 vCPUs (Intel Xeon)"}, {"method": "revPBE", "program": "our DFT code", "values": {"magnetic order": "none", "net spin moment": 0.0}, "vCPU_hours": 0.069, "longest_run": "Our DFT code, revPBE single point with band energies (12 atoms, 507 k-points, bands at 153 k-points): 13 s on 4 vCPUs (Intel Xeon)"}, {"method": "RPBE", "program": "our DFT code", "values": {"magnetic order": "none", "net spin moment": 0.0}, "vCPU_hours": 0.062, "longest_run": "Our DFT code, RPBE relaxation (12 atoms, 432 k-points, 5 steps): 11 s on 4 vCPUs (AMD EPYC)"}], "GGAs with dispersion forces": [{"method": "BEEF-vdW", "program": "VASP 6.6.1", "values": {"magnetic order": "none", "net spin moment": 0.0}}, {"method": "optB86b-vdW", "program": "VASP 6.6.1", "values": {"magnetic order": "none", "net spin moment": 0.0}}, {"method": "optB88-vdW", "program": "VASP 6.6.1", "values": {"magnetic order": "none", "net spin moment": 0.0}}, {"method": "PBE+D3", "program": "our DFT code", "values": {"magnetic order": "none", "net spin moment": 0.0}, "vCPU_hours": 0.07, "longest_run": "Our DFT code, PBE+D3 single point with band energies (12 atoms, 507 k-points, bands at 153 k-points): 13 s on 4 vCPUs (Intel Xeon)"}, {"method": "rev-vdW-DF2", "program": "VASP 6.6.1", "values": {"magnetic order": "none", "net spin moment": 0.0}}, {"method": "revPBE+D3", "program": "our DFT code", "values": {"magnetic order": "none", "net spin moment": 0.0}, "vCPU_hours": 0.067, "longest_run": "Our DFT code, revPBE+D3 relaxation (12 atoms, 432 k-points, 6 steps): 12 s on 4 vCPUs (Intel Xeon)"}, {"method": "rVV10", "program": "VASP 6.6.1", "values": {"magnetic order": "none", "net spin moment": 0.0}}, {"method": "vdW-DF-cx", "program": "VASP 6.6.1", "values": {"magnetic order": "none", "net spin moment": 0.0}}, {"method": "vdW-DF2", "program": "VASP 6.6.1", "values": {"magnetic order": "none", "net spin moment": 0.0}}, {"method": "vdW-DF3-opt2", "program": "VASP 6.6.1", "values": {"magnetic order": "none", "net spin moment": 0.0}}], "meta-GGAs": [{"method": "LAK", "program": "VASP 6.6.1", "values": {"magnetic order": "none", "net spin moment": 0.0}}, {"method": "MS2", "program": "VASP 6.6.1", "values": {"magnetic order": "none", "net spin moment": 0.0}}, {"method": "OFR2", "program": "VASP 6.6.1", "values": {"magnetic order": "none", "net spin moment": 0.0}}, {"method": "revTPSS", "program": "VASP 6.6.1", "values": {"magnetic order": "none", "net spin moment": 0.0}}, {"method": "r²SCAN", "program": "our DFT code", "values": {"magnetic order": "none", "net spin moment": 0.0}, "vCPU_hours": 0.15, "longest_run": "Our DFT code, r²SCAN single point with band energies (12 atoms, 507 k-points, bands at 153 k-points): 14 s on 16 vCPUs (Intel Xeon)"}, {"method": "r²SCAN", "program": "VASP 6.6.1", "values": {"magnetic order": "none", "net spin moment": 0.0}}, {"method": "r²SCAN+D3", "program": "our DFT code", "values": {"magnetic order": "none", "net spin moment": 0.0}, "vCPU_hours": 0.14, "longest_run": "Our DFT code, r²SCAN+D3 relaxation (12 atoms, 432 k-points, 6 steps): 15 s on 16 vCPUs (Intel Xeon)"}, {"method": "r²SCAN+D4", "program": "our DFT code", "values": {"magnetic order": "none", "net spin moment": 0.0}, "vCPU_hours": 0.14, "longest_run": "Our DFT code, r²SCAN+D4 single point (12 atoms, 288 k-points, spin-polarised, light settings): 12 s on 4 vCPUs (AMD EPYC)"}, {"method": "r²SCAN+rVV10", "program": "our DFT code", "values": {"magnetic order": "none", "net spin moment": 0.0}, "vCPU_hours": 0.16, "longest_run": "Our DFT code, r²SCAN+rVV10 single point with band energies (12 atoms, 507 k-points, bands at 153 k-points): 16 s on 16 vCPUs (Intel Xeon)"}, {"method": "r²SCAN-L", "program": "VASP 6.6.1", "values": {"magnetic order": "none", "net spin moment": 0.0}}, {"method": "SCAN", "program": "VASP 6.6.1", "values": {"magnetic order": "none", "net spin moment": 0.0}}], "hybrid functionals": [{"method": "B3LYP", "program": "our DFT code", "values": {"magnetic order": "none", "net spin moment": 0.0}, "vCPU_hours": 3.3, "longest_run": "Our DFT code, B3LYP relaxation (12 atoms, 128 k-points, 7 steps): 5.7 min on 16 vCPUs (AMD EPYC)"}, {"method": "HSE06", "program": "our DFT code", "values": {"magnetic order": "none", "net spin moment": 0.0}, "vCPU_hours": 3.1, "longest_run": "Our DFT code, HSE06 relaxation (12 atoms, 128 k-points, 6 steps): 6.1 min on 16 vCPUs (AMD EPYC)"}, {"method": "HSE06+D3", "program": "our DFT code", "values": {"magnetic order": "none", "net spin moment": 0.0}, "vCPU_hours": 2.1, "longest_run": "Our DFT code, HSE06+D3 relaxation (12 atoms, 128 k-points, 6 steps): 2.5 min on 16 vCPUs (AMD EPYC)"}, {"method": "HSEsol", "program": "our DFT code", "values": {"magnetic order": "none", "net spin moment": 0.0}, "vCPU_hours": 1.7, "longest_run": "Our DFT code, HSEsol relaxation (12 atoms, 128 k-points, 6 steps): 2.5 min on 16 vCPUs (AMD EPYC)"}, {"method": "PBE0", "program": "our DFT code", "values": {"magnetic order": "none", "net spin moment": 0.0}, "vCPU_hours": 3.0, "longest_run": "Our DFT code, PBE0 relaxation (12 atoms, 128 k-points, 6 steps): 4.2 min on 16 vCPUs (Intel Xeon)"}, {"method": "r²SCAN0", "program": "our DFT code", "qualified_as": {"magnetic order": "with moments that are too faint to trust"}, "values": {"magnetic order": "ferromagnetic", "net spin moment": 0.5}, "vCPU_hours": 4.2, "longest_run": "Our DFT code, r²SCAN0 relaxation (12 atoms, 128 k-points, spin-polarised, 6 steps): 6.5 min on 16 vCPUs (AMD EPYC)"}, {"method": "r²SCANh", "program": "our DFT code", "qualified_as": {"magnetic order": "with moments that are too faint to trust"}, "values": {"magnetic order": "ferromagnetic", "net spin moment": 0.21}, "vCPU_hours": 4.8, "longest_run": "Our DFT code, r²SCANh relaxation (12 atoms, 128 k-points, spin-polarised, 5 steps): 8.0 min on 16 vCPUs (AMD EPYC)"}]}}